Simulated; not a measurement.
{"formula": "Tb3CuSiSe7", "space_group": "P6_3", "property": "point defect", "of": {"defect": "Si on Cu's site"}, "method": {"name": "HSE06 supercell at one k-point, with the atoms held where r²SCAN left them after a search in PBEsol, and corrected for its size", "program": "VASP 6.6.1, with our DFT code for the band gap and the permittivities, and pydefect 0.10.1 for the correction"}, "notes": ["Charges from +3 to −3 were calculated, in a supercell of 48 atoms whose images lie 10.3 Å apart. There, at one mean-value k-point, away from Γ, VASP relaxed 23 defect structures with PBEsol, and then, with r²SCAN, the best at each charge that the defect held. A relaxation stops, often at its first step in the second functional, once it is predicted to gain under 4 meV more in the first or 8 meV in the second, and that gain is counted. One that runs out of steps may have up to 50 meV left. The size correction (after Kumagai and Oba) uses a static permittivity of 15.8 to 17.4 by axis.", "Only the nearest neighbours are listed, so longer bonds may be left out.", "The remaining notes are on the crystal's structure and ground state.", "Tb is calculated as trivalent, with its 4f electrons held in the core, so their moment and levels are left out. Its PAW file is pslibrary's, regenerated with an added f projector that was set by agreement with VASP.", "r²SCAN puts Cu's and Ag's filled d levels too high, so such a compound's gap is typically 0.6 to 1.1 eV too narrow, and can close."], "caution": "Some of these results are doubtful; see the notes after them.", "structure": {"cell": {"a": 10.329, "c": 6.017}, "sites": [["Tb", "6c", 0.1328, 0.3562, 0], ["Cu", "2a", 0, 0, 0.452], ["Si", "2b", "1/3", "2/3", 0.5903], ["Se", "2b", "1/3", "2/3", 0.2162], ["Se", "6c", 0.0985, 0.2595, 0.468], ["Se", "6c", 0.1017, 0.5794, 0.7425]], "relaxed_in": "r²SCAN", "starting_structure": "a calculated one from the Materials Project"}, "values": {"host_band_gap_eV": 2.35, "stable_charges": null, "transition_levels": [{"charges": "+3/+2", "above_valence_band_eV": 0.38, "below_conduction_band_eV": 1.97}, {"charges": "+2/+1", "above_valence_band_eV": 0.94, "below_conduction_band_eV": 1.41}, {"charges": "+1/-1", "above_valence_band_eV": null, "below_conduction_band_eV": null}]}, "ground_state": {"method": "r²SCAN", "program": "our DFT code", "energy_above_hull_meV_per_atom": 0, "magnetic_order_without_4f_moments": "none"}, "notes_on_the_results": {"notes": ["VASP then ran HSE06 on seven of the defect's structures and on the perfect cell, with the atoms held. Those are the states that were stable in r²SCAN or might become so, and the hybrid hasn't tested any other charge. The valence-band top is the perfect cell's highest level, moved by r²SCAN's step from its k-point to the true top, and the gap of 2.4 eV is HSE06's by our DFT code. The 4f electrons of Tb are held in the core, so any band edge, level or trapping that they would bring is left out.", "As the Fermi level rises through the gap, the defect's charge seems to go from +3 to +2, then +1, then −1. (+3/+2) lies 0.38 eV above the valence-band top and 1.97 eV below the conduction-band bottom. (+2/+1) lies 0.94 eV above the valence-band top and 1.41 eV below the conduction-band bottom. (+1/−1) isn't settled: at a charge of 0, its electron might trap itself in so polar a crystal, and no distortion that would trap it was calculated. Whatever that state's energy, the charges +1 and −1 cross 2.11 eV above the valence-band top and 0.24 eV below the conduction-band bottom, so the donor level is at least that deep. The charge of −1 may not be stable at all, since the state at a charge of 0 may lie lower.", "Counting from the valence-band top, the study from r²SCAN's energies, in the same gap, has (+3/+2) at 0.42 eV; (+2/+1) at 0.99 eV; (+1/−1) unsettled at 2.09 eV. Not all of that study's levels are settled.", "At a charge of +3, it has 3 Se at 2.30 Å and 1 Cu at 2.32 Å, where Cu had 3 Se at 2.35 Å, and lies 0.9 Å off the site. At a charge of +2, with one unpaired electron and 53% of the atoms' spin on one Cu and one Si, it has 1 Cu at 2.31 Å and 3 Se at 2.34 Å, where Cu had 3 Se at 2.35 Å, and lies 0.8 Å off the site. At a charge of +1, it has 1 Cu at 2.28 Å and 3 Se at 2.42 Å, where Cu had 3 Se at 2.35 Å, and lies 0.8 Å off the site. At a charge of −1, it has 2 Cu at 2.34 to 2.37 Å, 3 Se at 2.40 to 2.79 Å and 1 Tb at 2.81 Å, where Cu had 3 Se at 2.35 Å, and 2 Cu atoms have moved 0.6 to 0.7 Å towards the defect's site.", "These further numbers aren't settled. By HSE06's own states, at +3, +2, +1, 0, −1, −2 and −3, (+1/0) lies 0.03 eV inside the conduction band. The energy of so spread an electron depends on the cell. At its one k-point, the perfect crystal's lowest empty level lies 0.36 eV above the conduction-band bottom, and the electron gains up to 0.12 eV by exchange with itself."], "on_the_method": {"known_error": "This sort of defect wasn't checked systematically, but donors' levels deeper than 0.1 eV were 0.3 eV from measured ones on average, and anion vacancies' 0.5 eV."}}, "run_times": {"this_property": ["Our DFT code, r²SCAN single point (24 atoms, 36 k-points): 37 s on 4 vCPUs (Intel Xeon).", "Our DFT code, HSE06 single point with band energies (24 atoms, 36 k-points, bands at 2 k-points): 7.5 min on 32 vCPUs (Intel Xeon).", "Our DFT code, r²SCAN single point with band energies (24 atoms, 45 k-points, bands at 4 k-points): 41 s on 4 vCPUs (Intel Xeon).", "Our DFT code, r²SCAN DFPT Γ-point phonons, permittivity and Born charges with their ground state (24 atoms, 45 k-points, 288-point k-mesh for the field's response in a reduced basis): 69 min on 16 vCPUs (AMD EPYC).", "pydefect, finite-size charge corrections, 32 runs: 2 to 4 s each on 4 vCPUs (AMD EPYC), summing to 89 s.", "Its runs, timed or not, include those on the perfect crystal, and the semilocal search for the defect's structures."]}}